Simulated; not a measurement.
{"formula": "SmYO2Br2", "space_group": "P4mm", "property": "refractive index and optical absorption", "method": {"name": "r²SCAN+rVV10 by independent particles, moved to HSE06's gap, without excitons, local fields, phonons or spin–orbit coupling", "program": "our DFT code", "known_error": "We have no test with 4f electrons held in the core, and in our tests on 54 other crystals with direct gaps over 1.2 eV, it missed the refractive index measured below the gap by 3% on average."}, "notes": ["Local fields would lower the index and the absorption most for light polarised perpendicular to its layers. In our tests on four layered semiconductors, that index less the one within the layers was 0.2 to 0.6 too high, so a large birefringence may be half the real one, and a small one many times too small or of the wrong sign. The 4f electrons of Sm are held in the core, so every transition from or to them is missing, and the real crystal can absorb light below these onsets.", "The remaining notes are on the crystal's structure and ground state.", "Sm is calculated as trivalent, with its 4f electrons held in the core, so their moment and levels are left out. Its PAW file is pslibrary's, regenerated with an added f projector that was set by agreement with VASP.", "Sm's empty 4f level may really lie below the conduction band, and narrow the gap.", "The gap in r²SCAN+rVV10 is usually too narrow, unless a real 4f level lies inside it."], "structure": {"cell": {"a": 3.883, "c": 8.111}, "sites": [["Sm", "1a", 0, 0, 0], ["Y", "1b", 0.5, 0.5, 0.2835], ["O", "2c", 0.5, 0, 0.1481], ["Br", "1a", 0, 0, 0.4841], ["Br", "1b", 0.5, 0.5, 0.804]], "relaxed_in": "r²SCAN+rVV10", "starting_structure": "a calculated one from the Open Quantum Materials Database"}, "values": {"refractive_index_at_long_wavelengths": 2.0, "electronic_permittivity": 4.01, "refractive_index_at_589_nm": 2.04, "refractive_index_at_589_nm_by_polarisation": {"across c": 2.07, "along c": 1.98}, "birefringence_at_long_wavelengths": 0.087, "birefringence_at_589_nm": 0.092, "abbe_number": 37, "onset_of_direct_absorption_at_1_per_μm_eV": 6.1, "onset_above_band_gap_eV": 0.54, "onset_of_direct_absorption_at_10_per_μm_eV": 6.35, "direct_absorption_at_589_nm_per_μm": 0, "efficiency_of_an_ideal_solar_cell_0.5_μm_thick_by_direct_absorption_percent": 0.0}, "ground_state": {"method": "r²SCAN+rVV10", "program": "our DFT code", "energy_above_hull_meV_per_atom": 4, "magnetic_order_without_4f_moments": "none"}, "notes_on_the_results": {"notes": ["Every transition is moved up by 0.73 eV, which makes the least direct gap 5.56 eV, as in HSE06. That is also its band gap.", "The transition across r²SCAN+rVV10's least direct gap, at Γ, is weak: its Kane energy 2|p|²/m is 0.09 eV, as a mean over polarisations (0.00 across c and 0.26 along c). The first transition at that point whose mean Kane energy is 1 eV or more lies 0.49 eV higher.", "Direct absorption that is under 1 per μm, but can still matter in a thick piece, begins at the least direct gap of 5.56 eV.", "Some polarisation reaches 1 per μm at 6.03 eV, and at 6.14 eV all of them do, a spread of 0.11 eV. By axis, it is first reached at 6.14 eV across c and 6.03 eV along c.", "Up to 13 eV, the mean ε₂, smoothed by 0.1 eV, has peaks of 6.7 at 7.6 eV and 7.7 at 9.1 eV.", "The onsets share the error of HSE06's gap. In our tests on crystals other than halides to which it gave 4 to 6 eV, HSE06 missed 14 measured band gaps by 0.4 eV on average, nearly always too narrow, and 28 edges of absorption by as much, either way."]}, "run_times": {"this_property": ["Our DFT code, HSE06 single point with band energies (6 atoms, 75 k-points, bands at 4 k-points): 20 s on 16 vCPUs (AMD EPYC).", "Our DFT code, r²SCAN+rVV10 single point with independent-particle optics (6 atoms, 128 k-points, 59 bands, k·p interpolation between the k-points): 24 s on 4 vCPUs (Intel Xeon).", "Our DFT code, r²SCAN+rVV10 single point with independent-particle optics (6 atoms, 128 k-points, 1 k-point for the optics, 25 empty bands): 13 s on 4 vCPUs (Intel Xeon).", "Together these used 7.8 vCPU-minutes."]}}